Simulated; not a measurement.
{"formula": "K2Na3LiI6", "space_group": "C2/m", "property": "Bader charges", "method": {"name": "r²SCAN+rVV10, with Bader's analysis of the density", "program": "our DFT code", "known_error": "In our tests on over 100 crystals, our DFT code's and VASP's mean charges of an element differed by 0.01 e in the median, and by about 0.3 e at most, in perchlorates, where our DFT code's match a calculation with all the electrons."}, "notes": ["A Bader charge is not an oxidation state: in a salt it's usually smaller, and in an alloy it also counts how the atoms share the space.", "Our own script averages the atoms' charges, and gives any maximum of the density on a bond between two like atoms of a non-metal or metalloid to those atoms.", "The values leave out spin–orbit coupling.", "The remaining notes are on the crystal's structure and ground state.", "The gap of a halide in r²SCAN+rVV10 is typically 25 to 35% too narrow, by our tests.", "With spin–orbit coupling a gap in r²SCAN+rVV10 is usually too narrow, so it needn't be nearer the real one than the gap without."], "structure": {"cell": {"a": 20.194, "b": 4.604, "c": 9.347, "beta": 103.29}, "sites": [["K", "4i", 0.334, 0, 0.167], ["Na", "2a", 0, 0, 0], ["Na", "4i", 0.3323, 0, 0.6604], ["Li", "2c", 0, 0, 0.5], ["I", "4i", 0.16, 0, 0.0998], ["I", "4i", 0.163, 0, 0.5665], ["I", "4i", 0.4949, 0, 0.7319]], "relaxed_in": "r²SCAN+rVV10", "starting_structure": "a calculated one from the Alexandria database"}, "values": {"mean_charges_e": {"K": 0.81, "Na": 0.87, "Li": 0.93, "I": -0.86}, "mean_basin_volumes_Å3": {"K": 21.3, "Na": 10.5, "Li": 4.9, "I": 57.3}}, "ground_state": {"method": "r²SCAN+rVV10", "program": "our DFT code", "energy_above_hull_meV_per_atom": 29, "magnetic_order": "none"}, "run_times": {"this_property": ["Our DFT code, r²SCAN+rVV10 single point with Bader charges (12 atoms, 96 k-points): 11 s on 16 vCPUs (Intel Xeon)."]}}